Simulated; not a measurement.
{"formula": "Sr2NbN3", "space_group": "C2/c", "property": "Bader charges", "method": {"name": "r²SCAN, with Bader's analysis of the density", "program": "our DFT code", "known_error": "In our tests on over 100 crystals, our DFT code's and VASP's mean charges of an element differed by 0.01 e in the median, and by about 0.3 e at most, in perchlorates, where our DFT code's match a calculation with all the electrons."}, "notes": ["A Bader charge is not an oxidation state: in a salt it's usually smaller, and in an alloy it also counts how the atoms share the space.", "Our own script averages the atoms' charges, and gives any maximum of the density on a bond between two like atoms of a non-metal or metalloid to those atoms.", "The remaining notes are on the crystal's structure and ground state.", "A crystal with this formula and space group has been made, but this one began from another, predicted structure, and needn't have the same arrangement of atoms.", "The gap in r²SCAN is typically 20 to 30% too narrow, by our tests."], "structure": {"cell": {"a": 10.952, "b": 7.151, "c": 6.055, "beta": 117.73}, "sites": [["Sr", "8f", 0.1673, 0.0908, 0.0791], ["Nb", "4e", 0, 0.4233, 0.25], ["N", "4e", 0, 0.1523, 0.25], ["N", "8f", 0.134, 0.4426, 0.0589]], "relaxed_in": "r²SCAN", "starting_structure": "a guess, made by putting other elements into another crystal's structure, and relaxing or resizing it with learned potentials"}, "values": {"mean_charges_e": {"Sr": 1.45, "Nb": 2.34, "N": -1.75}, "mean_basin_volumes_Å3": {"Sr": 18.3, "Nb": 11.8, "N": 18.9}}, "ground_state": {"method": "r²SCAN", "program": "our DFT code", "energy_above_hull_meV_per_atom": 96, "magnetic_order": "none"}, "notes_on_the_results": {"notes": ["The remaining notes are on the crystal's structure and ground state.", "The crystal lies 96 meV per atom above another structure of this formula, one from the Materials Project in space group C2/c too but with its atoms arranged differently."]}, "run_times": {"this_property": ["Our DFT code, r²SCAN single point with Bader charges (12 atoms, 180 k-points): 14 s on 4 vCPUs (AMD EPYC)."]}}